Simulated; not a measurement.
{"formula": "Sr2AcBiO6", "space_group": "P2_1/c", "property": "orbital make-up of the electronic states", "method": {"name": "r²SCAN, with Löwdin's projections of the states", "program": "our DFT code", "known_error": "In our tests on 61 crystals, our DFT code and VASP agreed within 0.05 eV on a centre and 1 point on a share nine times in ten, but another choice of orbitals often changes a share by 10 to 60% of itself, and typically moves a centre by 0.1 eV, or by 0.3 for an early metal's d and 0.7 for a metal's p."}, "notes": ["Our DFT code projects the states on free atoms' orbitals, made orthogonal by Löwdin's method, and our own script averages over energy, so counts and shares are approximate.", "A shell's centre is the mean energy of the middle 80% of its filled states, over all its element's atoms, and its marks are the means around their 10% and 90% points. Its count includes its share of the bonds, so a formally empty shell has one too.", "What a shell has below the lowest energy that is counted, as in the 2s bands of N, O and F, is left out, so its count can be short.", "Energies are from the valence-band top, and states are counted down to −12 eV, or −17 for Bi 6s. A shell may have gaps between its marks, so its centre is a mean and needn't be a level. Weight in a distant band can pull a mark far out, and the centre too.", "The shares of the highest filled and the lowest empty state are means over any states that are degenerate with them. Those within 0.3 eV can differ, since a flatter band nearby can outweigh that state.", "The rest of the states lies in shells that aren't named, such as most elements' outer s, or in no orbital, as between the atoms. Most metals' empty p shells aren't projected on, so their neighbours' counts and shares take in part of that weight.", "The empty d shell of Sr is projected on for the shares, and not for the counts.", "The d shells of Sr and Ac are wide enough to take in part of the neighbours' states, so their weight in the filled states can be too high.", "The f shell of Ac is empty in the free atom, so its count is mixed in from other states, and its weight in the filled states depends much on the projection.", "These states are calculated without spin–orbit coupling, which would split Bi 6p.", "The remaining notes are on the crystal's structure and ground state.", "The gap in r²SCAN is typically 20 to 30% too narrow, by our tests."], "values": {"filled_shells": {"Bi 6s": {"electrons_per_atom": 1.0, "centre_eV": -8.02, "lower_mark_eV": -10.3, "upper_mark_eV": -7.8}, "Bi 6p": {"electrons_per_atom": 1.2, "centre_eV": -3.45, "lower_mark_eV": -4.2, "upper_mark_eV": -2.8}, "Ac 6d": {"electrons_per_atom": 1.2, "centre_eV": -2.02, "lower_mark_eV": -3.6, "upper_mark_eV": -0.9}, "Ac 5f": {"electrons_per_atom": 0.5, "centre_eV": -1.41, "lower_mark_eV": -3.8, "upper_mark_eV": -0.5}, "O 2p": {"electrons_per_atom": 5.0, "centre_eV": -1.44, "lower_mark_eV": -3.6, "upper_mark_eV": -0.5}}, "shares_within_0.3_eV_of_the_valence_band_top_percent": {"O 2p": 92, "Sr 4d": 2, "Ac 5f": 1, "the rest": 5}, "shares_within_0.3_eV_of_the_conduction_band_bottom_percent": {"O 2p": 45, "Bi 6s": 30, "Ac 6d": 11, "Sr 4d": 3, "Ac 5f": 1, "the rest": 10}, "shares_of_the_highest_filled_state_percent": {"O 2p": 93, "Ac 5f": 1, "Sr 4d": 1, "the rest": 5}, "shares_of_the_lowest_empty_state_percent": {"O 2p": 41, "Bi 6s": 32, "Ac 6d": 15, "Sr 4d": 6, "the rest": 7}}, "structure": {"cell": {"a": 6.029, "b": 6.278, "c": 10.549, "beta": 124.57}, "sites": [["Sr", "4e", 0.239, 0.0497, 0.7542], ["Bi", "2a", 0, 0, 0], ["Ac", "2d", 0.5, 0, 0.5], ["O", "4e", 0.1045, 0.2218, 0.4291], ["O", "4e", 0.2315, 0.6814, 0.4475], ["O", "4e", 0.3429, 0.0581, 0.2273]], "relaxed_in": "r²SCAN", "starting_structure": "a calculated one from the Alexandria database"}, "ground_state": {"method": "r²SCAN", "program": "our DFT code", "energy_above_hull_meV_per_atom": 10, "magnetic_order": "none"}, "run_times": {"this_property": ["Our DFT code, r²SCAN single point with density of states, 2 runs (20 atoms, 48 k-points, 567-point k-mesh for the density of states): 83 to 97 s each on 16 vCPUs (Intel Xeon).", "Of these, the runs added for the analysis of the shells (methods run: r²SCAN) used 22 vCPU-minutes.", "Of these, the runs added for the analysis of the band edges (methods run: r²SCAN) used 26 vCPU-minutes.", "A calculation may also rest on runs that weren't added for it."]}}